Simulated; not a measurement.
{"formula": "Mg2HgZnSe4", "space_group": "I-42m", "property": "lattice thermal conductivity", "of": {"temperature_K": 300}, "method": {"name": "the phonons' Boltzmann equation with three-phonon, four-phonon and isotope scattering, and wave-like tunnelling between branches, on forces from r²SCAN+rVV10", "program": "The DFT code, phono3py 4.13 and FourPhonon 1.3, with our own scripts for the force constants", "known_error": "In our test of r²SCAN near 300 K on 44 crystals that are bonded in three dimensions, it lay typically 13% above single crystals' measured values and 50% above polycrystals', and one in ten was off by a factor of 2."}, "notes": ["Mg and Hg are ordered here on sites with like surroundings, over which a real sample may mix them at random. The conductivity is the ordered model's. Scattering by disorder is left out, so the disordered alloy's may be several times lower, above all where it mixes unlike masses.", "The conductivity is a mean over directions, for the perfect lattice as it is at 0 K, whether or not that survives to this temperature.", "The force constants were fitted to the forces in 140 randomly displaced supercells, with Born charges found by perturbation theory with r²SCAN.", "The strongest bonds set the cubic forces' share, which says little of a loosely held atom.", "The carriers' medians are weighted by the heat that each mode carries, and that of the free path needn't be the product of the other two. These medians follow whichever modes still carry the heat, so more scattering can raise them.", "Branches are counted from the lowest at each wavevector.", "The phonons' mesh has 1,210 wavevectors, and a listed mode's share of the heat is that of all its equivalent wavevectors together. The modes nearest Γ also stand for the longer waves that the mesh misses, so their shares, and those of the lowest frequencies, depend on the mesh. The four-phonon rates are sampled at random, so the lifetime and share of a mode that is scattered mostly that way can be far off.", "Tunnelling between branches is in the conductivity, and is left out of the shares of the heat and of the medians.", "The grains' walls are taken to scatter every phonon. The values by axis within one grain have the bulk crystal's tunnelling.", "Wavevectors q are in the reciprocal axes of the conventional cell.", "The values leave out spin–orbit coupling.", "The remaining notes are on the crystal's structure and ground state.", "The gap in r²SCAN+rVV10 is typically 20 to 30% too narrow, by our tests.", "With spin–orbit coupling a gap in r²SCAN+rVV10 is usually too narrow, so it needn't be nearer the real one than the gap without."], "structure": {"cell": {"a": 5.936, "c": 11.681}, "sites": [["Mg", "4d", 0, 0.5, 0.25], ["Hg", "2a", 0, 0, 0], ["Zn", "2b", 0, 0, 0.5], ["Se", "8i", 0.2338, 0.2338, 0.3747]], "relaxed_in": "r²SCAN+rVV10", "starting_structure": "a calculated one from the Alexandria database"}, "values": {"conductivity_W_per_m_K": 2.3, "conductivity_by_axis_W_per_m_K": {"a": 2.4, "b": 2.4, "c": 1.9}, "isotopically_pure_conductivity_W_per_m_K": 2.3, "conductivity_in_100_nm_grains_W_per_m_K": 1.4, "conductivity_by_axis_within_one_100_nm_grain_W_per_m_K": {"a": 1.6, "b": 1.6, "c": 1.1}, "frequency_below_which_heat_is_carried_in_100_nm_grains_cm-1": {"50%": 61, "90%": 118}, "percent_of_heat_by_the_lowest_three_branches_in_100_nm_grains": 38, "lattice_thermal_diffusivity_mm2_per_s": 1.5, "isochoric_heat_capacity_MJ_per_m3_K": 1.51, "heat_carriers": {"median_free_path_nm": 20, "median_speed_km_per_s": 1.7, "median_lifetime_ps": 16, "percent_of_heat_capacity_that_carries_half_the_heat": 0.94}, "frequency_below_which_heat_is_carried_cm-1": {"50%": 28, "90%": 104}, "percent_of_heat_by_frequency_cm-1": {"0 to 20": 37, "20 to 40": 21, "40 to 60": 8, "60 to 80": 13, "80 to 100": 10, "100 to 120": 6, "120 to 140": 2, "over 140": 4}, "percent_of_heat_by_branch": {"1": 23, "2": 23, "3": 12, "4": 3, "5": 5, "6": 6, "7 to 24": 28}, "modes_that_carry_the_most_heat": [{"branch": 2, "at": "q = (1/11, 0, 0)", "equivalent_wavevectors": 4, "frequency_cm-1": 12, "speed_km_per_s": 2.1, "lifetime_ps": 250, "percent_of_heat": 5.9}, {"branch": 1, "at": "q = (1/11, 0, 0)", "equivalent_wavevectors": 4, "frequency_cm-1": 10, "speed_km_per_s": 1.9, "lifetime_ps": 210, "percent_of_heat": 4.3}, {"branch": 3, "at": "q = (1/11, 0, 0)", "equivalent_wavevectors": 4, "frequency_cm-1": 19, "speed_km_per_s": 3.5, "lifetime_ps": 62, "percent_of_heat": 4.0}, {"branch": 1, "at": "q = (1/11, 0, 1/5)", "equivalent_wavevectors": 8, "frequency_cm-1": 11, "speed_km_per_s": 1.4, "lifetime_ps": 180, "percent_of_heat": 3.3}, {"branch": 2, "at": "q = (1/11, 0, 1/5)", "equivalent_wavevectors": 8, "frequency_cm-1": 18, "speed_km_per_s": 2.1, "lifetime_ps": 66, "percent_of_heat": 2.9}, {"branch": 2, "at": "q = (0, 0, 1/5)", "equivalent_wavevectors": 2, "frequency_cm-1": 12, "speed_km_per_s": 2.0, "lifetime_ps": 220, "percent_of_heat": 2.8}, {"branch": 1, "at": "q = (0, 0, 1/5)", "equivalent_wavevectors": 2, "frequency_cm-1": 12, "speed_km_per_s": 2.0, "lifetime_ps": 220, "percent_of_heat": 2.8}, {"branch": 3, "at": "q = (0, 0, 1/5)", "equivalent_wavevectors": 2, "frequency_cm-1": 20, "speed_km_per_s": 3.2, "lifetime_ps": 64, "percent_of_heat": 2.1}], "heat_capacity_weighted_anharmonic_linewidth_percent_of_frequency": 2.1, "cubic_forces_at_classical_thermal_displacements_percent_of_harmonic": 23, "four_phonon_percent_of_heat_carrying_phonons_scattering": 28, "tunnelling_percent_of_conductivity": 4}, "ground_state": {"method": "r²SCAN+rVV10", "program": "dft", "energy_above_hull_meV_per_atom": 29, "magnetic_order": "none"}, "notes_on_the_results": {"notes": ["The conductivity would be 44% higher without four-phonon scattering, and 1% lower in the relaxation-time approximation.", "Our own correction for the longest sound waves, which phono3py's mesh samples poorly, gives 14% of the conductivity.", "Tunnelling isn't calculated again for the mean values without four-phonon scattering, with one isotope of each element and in grains, but is held at 0.10 W/(m K).", "By the fitted force constants, the lowest optical mode at Γ is 40 cm⁻¹, moving the atoms mostly along c, with 52% of its kinetic energy on Hg, 24% on Se and 23% on Zn; and the lowest mode of the waves that double the cell, at q = (1/2, 1/2, 0), is 30 cm⁻¹, moving the atoms mostly perpendicular to c, with 67% of its kinetic energy on Hg and 24% on Se. Under 40 cm⁻¹ the fit can be off by tens of cm⁻¹, and can hide a weak instability.", "A separate calculation of its harmonic spectrum, by frozen waves, found no imaginary mode at its own wavevectors."]}, "run_times": {"this_property": ["Drawing of randomly displaced supercells: 1 s on 4 vCPUs (AMD EPYC).", "r²SCAN+rVV10 single point, 116 runs: from 9 s (32 atoms, 2×2×2 k-mesh) to 49 s (32 atoms, 12 k-points) on 16 vCPUs (AMD EPYC), summing to 30 min.", "r²SCAN+rVV10 single point, 28 runs (24 atoms): from 18 s (9 k-points) to 36 s (12 k-points) on 4 vCPUs (AMD EPYC), summing to 11 min.", "r²SCAN DFPT permittivity and Born charges with their ground state (8 atoms, 75 k-points, 7×7×7 k-mesh for the density and further k-points of its own for the field's response): 94 s on 4 vCPUs (AMD EPYC).", "phono3py and FourPhonon, phonon Boltzmann transport with three-phonon scattering and randomly sampled four-phonon processes, after a fit of force constants to given forces (8 atoms, 1,210 three-phonon q-points): 2.5 min on 16 vCPUs (AMD EPYC).", "Together these used 9.5 vCPU-hours."]}}